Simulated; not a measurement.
{"formula": "SrCa3Se4", "space_group": "Cmmm", "property": "lattice thermal conductivity", "of": {"temperature_K": 300}, "method": {"name": "the phonons' Boltzmann equation with three-phonon, four-phonon and isotope scattering, and wave-like tunnelling between branches, on forces from r²SCAN+rVV10", "program": "The DFT code, phono3py 4.13 and FourPhonon 1.3, with our own scripts for the force constants", "known_error": "In our test of r²SCAN near 300 K on 44 crystals that are bonded in three dimensions, it lay typically 13% above single crystals' measured values and 50% above polycrystals', and one in ten was off by a factor of 2."}, "notes": ["Sr and Ca are ordered here on sites with like surroundings, over which a real sample may mix them at random. The conductivity is the ordered model's. Scattering by disorder is left out, so the disordered alloy's may be several times lower, above all where it mixes unlike masses.", "The conductivity is a mean over directions, for the perfect lattice as it is at 0 K, whether or not that survives to this temperature.", "The force constants were fitted to the forces in 140 randomly displaced supercells, with Born charges found by perturbation theory with r²SCAN.", "The strongest bonds set the cubic forces' share, which says little of a loosely held atom.", "The carriers' medians are weighted by the heat that each mode carries, and that of the free path needn't be the product of the other two. These medians follow whichever modes still carry the heat, so more scattering can raise them.", "Branches are counted from the lowest at each wavevector.", "The phonons' mesh has 1,530 wavevectors, and a listed mode's share of the heat is that of all its equivalent wavevectors together. The modes nearest Γ also stand for the longer waves that the mesh misses, so their shares, and those of the lowest frequencies, depend on the mesh.", "Tunnelling between branches is in the conductivity, and is left out of the shares of the heat and of the medians.", "An element's sites are numbered in the order in which the structure lists them.", "Wavevectors q are in the reciprocal axes of the conventional cell. After ≡ comes the shortest equivalent one.", "The remaining notes are on the crystal's structure and ground state.", "The gap in r²SCAN+rVV10 is typically 20 to 30% too narrow, by our tests."], "values": {"conductivity_W_per_m_K": 9.9, "conductivity_by_axis_W_per_m_K": {"a": 10, "b": 8.8, "c": 11}, "isotopically_pure_conductivity_W_per_m_K": 10, "conductivity_in_100_nm_grains_W_per_m_K": 5.7, "conductivity_by_axis_within_one_100_nm_grain_W_per_m_K": {"a": 5.8, "b": 5.1, "c": 6.2}, "frequency_below_which_heat_is_carried_in_100_nm_grains_cm-1": {"50%": 84, "90%": 140}, "percent_of_heat_by_the_lowest_three_branches_in_100_nm_grains": 53, "lattice_thermal_diffusivity_mm2_per_s": 6.8, "isochoric_heat_capacity_MJ_per_m3_K": 1.47, "heat_carriers": {"median_free_path_nm": 40, "median_speed_km_per_s": 2.4, "median_lifetime_ps": 17, "percent_of_heat_capacity_that_carries_half_the_heat": 2.3}, "frequency_below_which_heat_is_carried_cm-1": {"50%": 61, "90%": 128}, "percent_of_heat_by_frequency_cm-1": {"0 to 20": 16, "20 to 40": 18, "40 to 60": 16, "60 to 80": 15, "80 to 100": 14, "100 to 120": 8, "120 to 140": 8, "140 to 160": 3, "over 160": 3}, "percent_of_heat_by_branch": {"1": 39, "2": 17, "3": 14, "4": 5, "5": 4, "6": 2, "7 to 24": 19}, "modes_that_carry_the_most_heat": [{"branch": 1, "at": "q = (1/9, 1/5, 1/17)", "equivalent_wavevectors": 8, "frequency_cm-1": 22, "speed_km_per_s": 2.5, "lifetime_ps": 350, "percent_of_heat": 3.4}, {"branch": 1, "at": "q = (1/9, 0, 1/17)", "equivalent_wavevectors": 4, "frequency_cm-1": 16, "speed_km_per_s": 2.5, "lifetime_ps": 620, "percent_of_heat": 3.0}, {"branch": 1, "at": "q = (0, 0, 1/17)", "equivalent_wavevectors": 2, "frequency_cm-1": 12, "speed_km_per_s": 2.6, "lifetime_ps": 950, "percent_of_heat": 2.9}, {"branch": 1, "at": "q = (1/9, 0, 0)", "equivalent_wavevectors": 2, "frequency_cm-1": 11, "speed_km_per_s": 2.6, "lifetime_ps": 970, "percent_of_heat": 2.7}, {"branch": 1, "at": "q = (0, 1/5, 0)", "equivalent_wavevectors": 2, "frequency_cm-1": 14, "speed_km_per_s": 2.5, "lifetime_ps": 660, "percent_of_heat": 2.4}, {"branch": 2, "at": "q = (0, 1/5, 0)", "equivalent_wavevectors": 2, "frequency_cm-1": 14, "speed_km_per_s": 2.5, "lifetime_ps": 660, "percent_of_heat": 2.4}, {"branch": 2, "at": "q = (1/9, 0, 1/17)", "equivalent_wavevectors": 4, "frequency_cm-1": 16, "speed_km_per_s": 2.5, "lifetime_ps": 490, "percent_of_heat": 2.4}, {"branch": 1, "at": "q = (1/9, 2/5, 1/17)", "equivalent_wavevectors": 8, "frequency_cm-1": 33, "speed_km_per_s": 2.4, "lifetime_ps": 160, "percent_of_heat": 1.2}], "heat_capacity_weighted_anharmonic_linewidth_percent_of_frequency": 0.86, "cubic_forces_at_classical_thermal_displacements_percent_of_harmonic": 18, "four_phonon_percent_of_heat_carrying_phonons_scattering": 10, "tunnelling_percent_of_conductivity": 2}, "structure": {"cell": {"a": 8.481, "b": 11.99, "c": 4.239}, "sites": [["Sr", "2a", 0, 0, 0], ["Ca", "2b", 0.5, 0, 0], ["Ca", "4f", 0.25, 0.25, 0.5], ["Se", "4h", 0.2589, 0, 0.5], ["Se", "4i", 0, 0.2544, 0]], "relaxed_in": "r²SCAN+rVV10", "starting_structure": "a calculated one from the Alexandria database"}, "ground_state": {"method": "r²SCAN+rVV10", "program": "dft", "energy_above_hull_meV_per_atom": 12, "magnetic_order": "none"}, "notes_on_the_results": {"notes": ["The conductivity would be 14% higher without four-phonon scattering, and 1% lower in the relaxation-time approximation.", "Our own correction for the longest sound waves, which phono3py's mesh samples poorly, gives 9% of the conductivity.", "The grains' walls are taken to scatter every phonon. The conductivity in grains includes 0.19 W/(m K) of tunnelling, which was calculated again with the walls' scattering added to the modes' widths. The values by axis within one grain include tunnelling.", "By the fitted force constants, the lowest optical mode at Γ is 80 cm⁻¹, moving the atoms mostly along a, with 62% of its kinetic energy on Se (40% on Se2 and 22% on Se1), 19% on Sr and 18% on Ca (14% on Ca2); and the lowest mode of the waves that double the cell, at the zone-boundary point q = (1, 0, 0) ≡ (0, 1, 0), is 57 cm⁻¹, moving the atoms mostly along c, with 53% of its kinetic energy on Se (53% on Se1), 35% on Sr and 12% on Ca (12% on Ca1). A mode can be low because its atoms are heavy, so these shares needn't show which atom is held most loosely.", "A separate calculation of its harmonic spectrum, by frozen waves, found no imaginary mode at its own wavevectors."]}, "run_times": {"this_property": ["Drawing of randomly displaced supercells: 1 s on 4 vCPUs (AMD EPYC).", "r²SCAN+rVV10 single point, 110 runs: from 5 s (40 atoms, 4 k-points) to 20 s (40 atoms, 12 k-points) on 16 vCPUs (AMD EPYC), summing to 22 min.", "r²SCAN+rVV10 single point, 34 runs (24 atoms): from 11 s (8 k-points) to 27 s (12 k-points) on 4 vCPUs (AMD EPYC), summing to 11 min.", "r²SCAN DFPT permittivity and Born charges with their ground state (8 atoms, 80 k-points, further k-points of its own for the field's response): 15 s on 16 vCPUs (AMD EPYC).", "phono3py and FourPhonon, phonon Boltzmann transport with three-phonon scattering and randomly sampled four-phonon processes, after a fit of force constants to given forces (8 atoms, 1,530 three-phonon q-points): 3.3 min on 16 vCPUs (AMD EPYC).", "Together these used 7.4 vCPU-hours."]}}